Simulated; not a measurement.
{"formula": "SrZnAsO", "space_group": "P-3m1", "property": "spin–orbit splittings at the band edges", "method": {"name": "r²SCAN with spin–orbit coupling", "program": "dft", "known_error": "In our tests on 11 semiconductors with no atom heavier than tellurium, r²SCAN's split-off energies were typically 5% under the measured ones (in Carrier and Wei, arXiv:cond-mat/0403409), while its gaps are usually too narrow, and its spin splittings have had only one test against measurement (Sakano et al., arXiv:1205.3005)."}, "notes": ["The bands, and so the gap, were made self-consistent with spin–orbit coupling, with no atom moved.", "The crystal has an inversion, which with time reversal keeps every level twofold, so no band's spins are split.", "The remaining notes are on the crystal's structure and ground state.", "The gap of an oxide of Zn, Cd, In or tetravalent Sn in r²SCAN is often half the real one."], "caution": "Some of these results are doubtful; see the notes after them.", "structure": {"cell": {"a": 4.259, "c": 10.001}, "sites": [["Sr", "2d", "1/3", "2/3", 0.1316], ["Zn", "2d", "1/3", "2/3", 0.6728], ["As", "2c", 0, 0, 0.3779], ["O", "2d", "1/3", "2/3", 0.8837]], "relaxed_in": "r²SCAN", "starting_structure": "a calculated one from the Alexandria database"}, "values": {"r²SCAN_gap_without_the_coupling_eV": 0.32, "r²SCAN_gap_with_the_coupling_eV": 0.23, "valence_top_at": "Γ", "conduction_bottom_at": "Γ", "valence_spin_splitting_meV": 0, "valence_spin_splitting_coefficient_α_eV_Å": 0, "conduction_spin_splitting_meV": 0, "conduction_spin_splitting_coefficient_α_eV_Å": 0}, "ground_state": {"method": "r²SCAN", "program": "dft", "energy_above_hull_meV_per_atom": 23, "magnetic_order": "none"}, "notes_on_the_results": {"notes": ["In so narrow a gap the coupling may have inverted the bands, which this calculation doesn't check.", "Without the coupling, neither edge is a threefold level that lies clear of the other bands, so no split-off energy is given."]}, "run_times": {"this_property": ["r²SCAN+SOC single point with band energies (8 atoms, 144 k-points, with a search for the band edges over many further k-points): 14 s on 16 vCPUs (AMD EPYC)."]}}